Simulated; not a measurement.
{"formula": "FeNi", "space_group": "P4/mmm", "property": "shifts of the vibrations at Γ with pressure", "method": {"name": "harmonic modes at Γ, from force constants by displacements in r²SCAN, in cells with 2% less and more volume, with the shape and atoms relaxed, in the same magnetic order", "program": "The DFT code, with our own scripts for the modes and their slopes", "known_error": "In our only test on a metal, Sb, the slope was nearly twice the measured one, while in 14 insulators without moments, half of 62 measured slopes, all under 10 cm⁻¹ per GPa, were met within 0.4."}, "notes": ["A Grüneisen parameter is −d ln ν/d ln V, and a slope is that times the frequency over the bulk modulus, both at zero pressure and 0 K.", "In our tests, two codes' Grüneisen parameters differed by up to 0.15 for lines above 170 cm⁻¹, and mostly by up to 0.4 for those from 90 to 150, and none under 90 was compared.", "The k-points can move a metal's low modes far: in our tests a denser mesh raised one by half in one metal, and made a large imaginary one real in another.", "The remaining notes are on the crystal's structure and ground state.", "r²SCAN can give a metal moments that are too large, or that the real one lacks, and can choose the wrong order."], "caution": "Some of these results are doubtful; see the notes after them.", "values": {"highest_mode_slope_cm-1_per_GPa": 3.1, "highest_mode_gruneisen_parameter": 1.95, "least_gruneisen_parameter_of_modes_from_50_cm-1": 1.74, "modes": [{"frequency_cm-1": 212, "symmetry": "Eu", "allowed_in": "infrared", "gruneisen_parameter": 1.74, "slope_cm-1_per_GPa": 1.9, "kinetic_energy_and_motion": "Fe 51%, Ni 49%"}, {"frequency_cm-1": 307, "symmetry": "A2u", "allowed_in": "infrared", "gruneisen_parameter": 1.95, "slope_cm-1_per_GPa": 3.1, "kinetic_energy_and_motion": "Fe 51%, Ni 49%"}], "bulk_modulus_GPa": 192, "percent_change_of_axes_for_1_percent_of_volume": {"a": 0.37, "c": 0.26}}, "structure": {"cell": {"a": 2.513, "c": 3.533}, "sites": [["Fe", "1a", 0, 0, 0], ["Ni", "1d", 0.5, 0.5, 0.5]], "relaxed_in": "r²SCAN", "starting_structure": "a measured one from the Crystallography Open Database"}, "ground_state": {"method": "r²SCAN", "program": "dft", "energy_above_hull_meV_per_atom": 0, "magnetic_order": "ferromagnetic"}, "notes_on_the_results": {"notes": ["If it's really a metal, free electrons largely hide the infrared lines.", "A separate calculation of its harmonic spectrum, by frozen waves, found no imaginary mode at its own wavevectors."]}, "run_times": {"this_property": ["r²SCAN relaxation in a fixed cell, 5 runs (2 atoms, 8,788 k-points, spin-polarised, 1 step): 10 to 23 s each on 16 vCPUs, summing to 76 s.", "r²SCAN finite-difference Γ-point phonons with their ground state, 3 runs (2 atoms, 8,788 k-points, spin-polarised): 39 to 52 s each on 16 vCPUs, summing to 2.2 min.", "Together these used 55 vCPU-minutes."]}}